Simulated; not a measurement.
{"material": "amorphous Ta₀.₆Ge₀.₄O₂.₃ on GaN", "family": "amorphous insulators on GaN and silicon carbide", "design": {"channel": "GaN", "host": "Ta", "guest": "Ge", "share": 0.4, "nitrogen": 0}, "what": "one periodic stack of amorphous Ta₀.₆Ge₀.₄O₂.₃ and GaN(0001), with two interfaces", "formula": "Ga120Ta20Ge13H18N120O85", "method": "Quenched from the melt with the learned potential PET-MAD, and partly relaxed in r²SCAN with the channel's inner planes held. The barriers use this stack's line-up, HSE06 edges for the channel, and dielectric-dependent PBE0 edges for the vibrating glass. The channel is two mirrored halves, whose backs are capped with hydrogen and face each other across a gap.", "check_against_measurements": {"summary": "Barriers for holes were compared with 18 photoemission values from three groups, mostly of simple oxides on GaN. A change of insulator within one group's values was 0.63 eV off, against 1.03 eV for predicting no change, but among the metal oxides alone it was hardly better than predicting no change. Barriers for electrons failed the same check (1.6 eV off, no better than no change), and oxynitrides, the interface's own dipole and the other properties are unchecked.", "properties": {"barrier for holes": {"bar": "missed, with an error in a change of 0.63 eV, where 0.5 was allowed and predicting no change gives 1.03", "least_change_taken_as_resolved": "0.65 eV"}}, "failed": {"barrier for electrons": "an error in a change of 1.63 eV, against a bar of 0.50 and 1.60 for predicting no change"}}, "known_limit": "Against 12 measured cases on GaN and SiC, ten of this method's conduction edges were within about 0.8 eV, as often high as low. MgO's was about 3 eV too low, and that of an oxide of Al and Ti 1.5 eV too high. So a change in the barrier for electrons between insulators was no better than predicting none.", "caveats": ["By our own rule, a cell is partly crystallised if its cations' strongest Bragg peak is over half a perfect crystal's. Glassy ones have 0.15 to 0.4 of it, and some lie between.", "The hybrid's gaps of these glasses can miss those of real films by about 2 eV either way. Silica's is 9.9 eV against a measured 8.9 (Afanas'ev and Stesmans, 2000), and MgO's barriers on GaN are 2.3 eV for holes and 0.1 for electrons, against a measured 1.2 and 2.8 (Supardan and colleagues, 2019)."], "against_photoemission": "This very pair wasn't compared. In the check's Ta₂O₅ on GaN, the insulator's conduction edge over the channel's valence edge is 0.78 eV above one group's measured value, and the barrier for holes is 0.44 eV above one group's measured value. This design may miss by another amount.", "quench_ps": 14.1, "partly_crystallised": false, "strongest_bragg_peak_of_the_cations": 0.207, "barriers_ev": {"electrons": 1.494, "holes": 1.609}, "r2scan_gap_at_one_k_point_ev": 2.401, "largest_force_left_ev_angstrom": 0.108, "structure_from_learned_potential": {"lattice_angstrom": [[9.567, 5.524, 0.0], [-9.567, 5.524, 0.0], [0.0, 0.0, 47.497]], "sites_fractional": [["Ga", 0.9982, 0.5044, 0.5908], ["Ga", 0.164, 0.8407, 0.589], ["Ga", 0.0032, 0.0134, 0.5945], ["Ga", 0.1678, 0.3396, 0.5914], ["Ga", 0.3318, 0.6721, 0.5891], ["Ga", 0.3332, 0.1726, 0.5885], ["Ga", 0.5012, 0.5035, 0.5897], ["Ga", 0.6666, 0.8356, 0.5923], ["Ga", 0.496, 0.005, 0.5906], ["Ga", 0.6643, 0.3356, 0.588], ["Ga", 0.8306, 0.6668, 0.5918], ["Ga", 0.8261, 0.165, 0.591], ["N", 0.1622, 0.6717, 0.5767], ["N", 0.3324, 0.0051, 0.5758], ["N", 0.1664, 0.1736, 0.5772], ["N", 0.3331, 0.5041, 0.577], ["N", 0.5014, 0.8395, 0.5782], ["N", 0.4995, 0.3367, 0.5754], ["N", 0.6679, 0.6713, 0.5773], ["N", 0.8338, 0.0023, 0.5785], ["N", 0.6629, 0.1682, 0.5761], ["N", 0.8332, 0.5017, 0.5766], ["N", 0.9941, 0.8402, 0.5788], ["N", 0.9973, 0.3344, 0.5787], ["Ga", 0.1657, 0.6672, 0.5358], ["Ga", 0.3338, 0.0008, 0.5354], ["Ga", 0.1658, 0.167, 0.5363], ["Ga", 0.3332, 0.4998, 0.536], ["Ga", 0.5011, 0.8347, 0.5365], ["Ga", 0.4999, 0.3337, 0.5352], ["Ga", 0.6673, 0.6676, 0.5364], ["Ga", 0.834, 0.9999, 0.5371], ["Ga", 0.6661, 0.1665, 0.5357], ["Ga", 0.8338, 0.5006, 0.5358], ["Ga", 0.9983, 0.8347, 0.5371], ["Ga", 0.9996, 0.3331, 0.5368], ["N", 0.0, 0.5, 0.5226], ["N", 0.1667, 0.8333, 0.5226], ["N", 0.0, 0.0, 0.5226], ["N", 0.1667, 0.3333, 0.5226], ["N", 0.3333, 0.6667, 0.5226], ["N", 0.3333, 0.1667, 0.5226], ["N", 0.5, 0.5, 0.5226], ["N", 0.6667, 0.8333, 0.5226], ["N", 0.5, 0.0, 0.5226], ["N", 0.6667, 0.3333, 0.5226], ["N", 0.8333, 0.6667, 0.5226], ["N", 0.8333, 0.1667, 0.5226], ["Ga", 0.0, 0.5, 0.4814], ["Ga", 0.1667, 0.8333, 0.4814], ["Ga", 0.0, 0.0, 0.4814], ["Ga", 0.1667, 0.3333, 0.4814], ["Ga", 0.3333, 0.6667, 0.4814], ["Ga", 0.3333, 0.1667, 0.4814], ["Ga", 0.5, 0.5, 0.4814], ["Ga", 0.6667, 0.8333, 0.4814], ["Ga", 0.5, 0.0, 0.4814], ["Ga", 0.6667, 0.3333, 0.4814], ["Ga", 0.8333, 0.6667, 0.4814], ["Ga", 0.8333, 0.1667, 0.4814], ["N", 0.1667, 0.6667, 0.4679], ["N", 0.3333, 1.0, 0.4679], ["N", 0.1667, 0.1667, 0.4679], ["N", 0.3333, 0.5, 0.4679], ["N", 0.5, 0.8333, 0.4679], ["N", 0.5, 0.3333, 0.4679], ["N", 0.6667, 0.6667, 0.4679], ["N", 0.8333, 1.0, 0.4679], ["N", 0.6667, 0.1667, 0.4679], ["N", 0.8333, 0.5, 0.4679], ["N", 0.0, 0.8333, 0.4679], ["N", 1.0, 0.3333, 0.4679], ["Ga", 0.1667, 0.6667, 0.4267], ["Ga", 0.3333, 1.0, 0.4267], ["Ga", 0.1667, 0.1667, 0.4267], ["Ga", 0.3333, 0.5, 0.4267], ["Ga", 0.5, 0.8333, 0.4267], ["Ga", 0.5, 0.3333, 0.4267], ["Ga", 0.6667, 0.6667, 0.4267], ["Ga", 0.8333, 1.0, 0.4267], ["Ga", 0.6667, 0.1667, 0.4267], ["Ga", 0.8333, 0.5, 0.4267], ["Ga", 0.0, 0.8333, 0.4267], ["Ga", 1.0, 0.3333, 0.4267], ["N", 0.0, 0.5, 0.4132], ["N", 0.1667, 0.8333, 0.4132], ["N", 0.0, 0.0, 0.4132], ["N", 0.1667, 0.3333, 0.4132], ["N", 0.3333, 0.6667, 0.4132], ["N", 0.3333, 0.1667, 0.4132], ["N", 0.5, 0.5, 0.4132], ["N", 0.6667, 0.8333, 0.4132], ["N", 0.5, 0.0, 0.4132], ["N", 0.6667, 0.3333, 0.4132], ["N", 0.8333, 0.6667, 0.4132], ["N", 0.8333, 0.1667, 0.4132], ["Ga", 0.0, 0.5, 0.372], ["Ga", 0.1667, 0.8333, 0.372], ["Ga", 0.0, 0.0, 0.372], ["Ga", 0.1667, 0.3333, 0.372], ["Ga", 0.3333, 0.6667, 0.372], ["Ga", 0.3333, 0.1667, 0.372], ["Ga", 0.5, 0.5, 0.372], ["Ga", 0.6667, 0.8333, 0.372], ["Ga", 0.5, 0.0, 0.372], ["Ga", 0.6667, 0.3333, 0.372], ["Ga", 0.8333, 0.6667, 0.372], ["Ga", 0.8333, 0.1667, 0.372], ["N", 0.1667, 0.6667, 0.3585], ["N", 0.3333, 1.0, 0.3585], ["N", 0.1667, 0.1667, 0.3585], ["N", 0.3333, 0.5, 0.3585], ["N", 0.5, 0.8333, 0.3585], ["N", 0.5, 0.3333, 0.3585], ["N", 0.6667, 0.6667, 0.3585], ["N", 0.8333, 1.0, 0.3585], ["N", 0.6667, 0.1667, 0.3585], ["N", 0.8333, 0.5, 0.3585], ["N", 0.0, 0.8333, 0.3585], ["N", 1.0, 0.3333, 0.3585], ["H", 0.3333, 1.0, 0.337], ["H", 0.1667, 0.1667, 0.337], ["H", 0.3333, 0.5, 0.337], ["H", 0.5, 0.8333, 0.337], ["H", 0.6667, 0.6667, 0.337], ["H", 0.6667, 0.1667, 0.337], ["H", 0.8333, 0.5, 0.337], ["H", 0.0, 0.8333, 0.337], ["H", 1.0, 0.3333, 0.337], ["Ga", 0.0035, 0.5048, 0.0027], ["Ga", 0.172, 0.8372, 0.0019], ["Ga", 0.0043, 0.0016, 0.9987], ["Ga", 0.1654, 0.3401, 0.9984], ["Ga", 0.3333, 0.6692, 0.9993], ["Ga", 0.3355, 0.1723, 0.0018], ["Ga", 0.5025, 0.5045, 0.0007], ["Ga", 0.6697, 0.8354, 0.0011], ["Ga", 0.502, 0.0016, 0.0022], ["Ga", 0.6693, 0.3361, 0.9995], ["Ga", 0.8396, 0.6702, 0.9995], ["Ga", 0.8314, 0.17, 0.9978], ["N", 0.1724, 0.6727, 0.0149], ["N", 0.3359, 0.006, 0.0142], ["N", 0.1661, 0.1728, 0.0128], ["N", 0.3327, 0.5027, 0.0133], ["N", 0.5012, 0.8334, 0.0141], ["N", 0.5048, 0.3389, 0.0138], ["N", 0.6716, 0.6683, 0.0136], ["N", 0.8372, 0.0049, 0.0119], ["N", 0.6673, 0.1688, 0.0137], ["N", 0.8349, 0.5022, 0.0138], ["N", 0.0045, 0.837, 0.0143], ["N", 0.9987, 0.3325, 0.0134], ["Ga", 0.1682, 0.6677, 0.0553], ["Ga", 0.3335, 0.0008, 0.0552], ["Ga", 0.1658, 0.1675, 0.0541], ["Ga", 0.3327, 0.5001, 0.0543], ["Ga", 0.4998, 0.8325, 0.0548], ["Ga", 0.5014, 0.3345, 0.0547], ["Ga", 0.6677, 0.6667, 0.0545], ["Ga", 0.8345, 0.0014, 0.0537], ["Ga", 0.6676, 0.1675, 0.0545], ["Ga", 0.8332, 0.5005, 0.0546], ["Ga", 0.0003, 0.8338, 0.0547], ["Ga", 0.9999, 0.3322, 0.0544], ["N", 0.0, 0.5, 0.0682], ["N", 0.1667, 0.8333, 0.0682], ["N", 0.0, 0.0, 0.0682], ["N", 0.1667, 0.3333, 0.0682], ["N", 0.3333, 0.6667, 0.0682], ["N", 0.3333, 0.1667, 0.0682], ["N", 0.5, 0.5, 0.0682], ["N", 0.6667, 0.8333, 0.0682], ["N", 0.5, 0.0, 0.0682], ["N", 0.6667, 0.3333, 0.0682], ["N", 0.8333, 0.6667, 0.0682], ["N", 0.8333, 0.1667, 0.0682], ["Ga", 0.0, 0.5, 0.1094], ["Ga", 0.1667, 0.8333, 0.1094], ["Ga", 0.0, 0.0, 0.1094], ["Ga", 0.1667, 0.3333, 0.1094], ["Ga", 0.3333, 0.6667, 0.1094], ["Ga", 0.3333, 0.1667, 0.1094], ["Ga", 0.5, 0.5, 0.1094], ["Ga", 0.6667, 0.8333, 0.1094], ["Ga", 0.5, 0.0, 0.1094], ["Ga", 0.6667, 0.3333, 0.1094], ["Ga", 0.8333, 0.6667, 0.1094], ["Ga", 0.8333, 0.1667, 0.1094], ["N", 0.1667, 0.6667, 0.1228], ["N", 0.3333, 1.0, 0.1228], ["N", 0.1667, 0.1667, 0.1228], ["N", 0.3333, 0.5, 0.1228], ["N", 0.5, 0.8333, 0.1228], ["N", 0.5, 0.3333, 0.1228], ["N", 0.6667, 0.6667, 0.1228], ["N", 0.8333, 1.0, 0.1228], ["N", 0.6667, 0.1667, 0.1228], ["N", 0.8333, 0.5, 0.1228], ["N", 0.0, 0.8333, 0.1228], ["N", 1.0, 0.3333, 0.1228], ["Ga", 0.1667, 0.6667, 0.164], ["Ga", 0.3333, 1.0, 0.164], ["Ga", 0.1667, 0.1667, 0.164], ["Ga", 0.3333, 0.5, 0.164], ["Ga", 0.5, 0.8333, 0.164], ["Ga", 0.5, 0.3333, 0.164], ["Ga", 0.6667, 0.6667, 0.164], ["Ga", 0.8333, 1.0, 0.164], ["Ga", 0.6667, 0.1667, 0.164], ["Ga", 0.8333, 0.5, 0.164], ["Ga", 0.0, 0.8333, 0.164], ["Ga", 1.0, 0.3333, 0.164], ["N", 0.0, 0.5, 0.1775], ["N", 0.1667, 0.8333, 0.1775], ["N", 0.0, 0.0, 0.1775], ["N", 0.1667, 0.3333, 0.1775], ["N", 0.3333, 0.6667, 0.1775], ["N", 0.3333, 0.1667, 0.1775], ["N", 0.5, 0.5, 0.1775], ["N", 0.6667, 0.8333, 0.1775], ["N", 0.5, 0.0, 0.1775], ["N", 0.6667, 0.3333, 0.1775], ["N", 0.8333, 0.6667, 0.1775], ["N", 0.8333, 0.1667, 0.1775], ["Ga", 0.0, 0.5, 0.2187], ["Ga", 0.1667, 0.8333, 0.2187], ["Ga", 0.0, 0.0, 0.2187], ["Ga", 0.1667, 0.3333, 0.2187], ["Ga", 0.3333, 0.6667, 0.2187], ["Ga", 0.3333, 0.1667, 0.2187], ["Ga", 0.5, 0.5, 0.2187], ["Ga", 0.6667, 0.8333, 0.2187], ["Ga", 0.5, 0.0, 0.2187], ["Ga", 0.6667, 0.3333, 0.2187], ["Ga", 0.8333, 0.6667, 0.2187], ["Ga", 0.8333, 0.1667, 0.2187], ["N", 0.1667, 0.6667, 0.2322], ["N", 0.3333, 1.0, 0.2322], ["N", 0.1667, 0.1667, 0.2322], ["N", 0.3333, 0.5, 0.2322], ["N", 0.5, 0.8333, 0.2322], ["N", 0.5, 0.3333, 0.2322], ["N", 0.6667, 0.6667, 0.2322], ["N", 0.8333, 1.0, 0.2322], ["N", 0.6667, 0.1667, 0.2322], ["N", 0.8333, 0.5, 0.2322], ["N", 0.0, 0.8333, 0.2322], ["N", 1.0, 0.3333, 0.2322], ["H", 0.3333, 1.0, 0.2537], ["H", 0.1667, 0.1667, 0.2537], ["H", 0.3333, 0.5, 0.2537], ["H", 0.5, 0.8333, 0.2537], ["H", 0.6667, 0.6667, 0.2537], ["H", 0.6667, 0.1667, 0.2537], ["H", 0.8333, 0.5, 0.2537], ["H", 0.0, 0.8333, 0.2537], ["H", 1.0, 0.3333, 0.2537], ["O", 0.1974, 0.5561, 0.6791], ["Ta", 0.8293, 0.5005, 0.657], ["O", 0.4744, 0.9744, 0.964], ["O", 0.505, 0.1954, 0.8675], ["O", 0.2717, 0.521, 0.8065], ["O", 0.7483, 0.9051, 0.8523], ["O", 0.4377, 0.8024, 0.8192], ["O", 0.6089, 0.0398, 0.6826], ["O", 0.1808, 0.9005, 0.6256], ["O", 0.5851, 0.4959, 0.7258], ["O", 0.5374, 0.2064, 0.7255], ["O", 0.1816, 0.8388, 0.9617], ["O", 0.9442, 0.9811, 0.8182], ["Ta", 0.5187, 0.687, 0.938], ["O", 0.045, 0.8218, 0.9126], ["Ta", 0.0788, 0.7299, 0.882], ["O", 0.7498, 0.9252, 0.6899], ["O", 0.676, 0.6694, 0.6812], ["Ta", 0.1715, 0.2116, 0.6584], ["O", 0.6807, 0.8268, 0.6304], ["O", 0.1806, 0.3678, 0.9575], ["O", 0.3268, 0.3795, 0.8666], ["O", 0.8621, 0.6626, 0.824], ["O", 0.6765, 0.3399, 0.961], ["Ta", 0.655, 0.1606, 0.6534], ["Ta", 0.0073, 0.9123, 0.7427], ["Ta", 0.3075, 0.0037, 0.653], ["O", 0.3666, 0.016, 0.9155], ["O", 0.6483, 0.4389, 0.6738], ["O", 0.0293, 0.0903, 0.7389], ["O", 0.1051, 0.2492, 0.6906], ["Ge", 0.4847, 0.1885, 0.9038], ["Ge", 0.6617, 0.6761, 0.7181], ["O", 0.2589, 0.8508, 0.6772], ["Ge", 0.2772, 0.9489, 0.78], ["O", 0.0429, 0.3641, 0.7505], ["O", 0.2103, 0.3072, 0.7728], ["Ta", 0.353, 0.8619, 0.9372], ["O", 0.8092, 0.7846, 0.7372], ["Ge", 0.1752, 0.5291, 0.6435], ["O", 0.809, 0.3233, 0.6683], ["Ta", 0.6713, 0.1799, 0.8593], ["O", 0.0289, 0.9852, 0.9608], ["Ge", 0.7849, 0.5266, 0.8481], ["O", 0.0515, 0.1529, 0.8617], ["O", 0.3201, 0.2643, 0.7247], ["O", 0.8167, 0.1805, 0.9594], ["Ta", 0.0071, 0.858, 0.818], ["O", 0.4756, 0.8152, 0.9183], ["Ta", 0.8859, 0.0959, 0.8414], ["O", 0.9657, 0.6132, 0.6824], ["Ta", 0.234, 0.6666, 0.8151], ["O", 0.6588, 0.2158, 0.9092], ["O", 0.2076, 0.976, 0.7497], ["Ta", 0.5597, 0.8598, 0.8497], ["O", 0.9051, 0.5772, 0.8767], ["O", 0.5491, 0.7458, 0.7262], ["O", 0.0385, 0.8471, 0.7084], ["O", 0.182, 0.6781, 0.914], ["Ge", 0.6411, 0.7909, 0.6649], ["O", 0.7515, 0.3588, 0.8405], ["O", 0.1861, 0.6938, 0.8524], ["O", 0.3412, 0.1998, 0.6278], ["Ta", 0.3281, 0.3332, 0.9401], ["Ge", 0.0208, 0.8337, 0.9485], ["O", 0.535, 0.9779, 0.8726], ["Ge", 0.1662, 0.2834, 0.8841], ["O", 0.0088, 0.5039, 0.631], ["O", 0.0551, 0.5198, 0.9664], ["O", 0.0397, 0.092, 0.631], ["O", 0.2061, 0.9739, 0.8107], ["Ta", 0.1613, 0.2941, 0.7345], ["O", 0.2364, 0.7747, 0.7842], ["O", 0.4755, 0.3397, 0.9128], ["O", 0.4679, 0.7429, 0.676], ["O", 0.5202, 0.4946, 0.6272], ["Ta", 0.1137, 0.4919, 0.932], ["O", 0.8386, 0.6227, 0.6289], ["O", 0.6316, 0.5156, 0.8607], ["O", 0.8774, 0.6847, 0.9617], ["O", 0.7614, 0.1295, 0.6274], ["O", 0.4841, 0.6737, 0.8641], ["Ge", 0.6282, 0.939, 0.7117], ["O", 0.9221, 0.4099, 0.9226], ["O", 0.8395, 0.1903, 0.8714], ["O", 0.1972, 0.207, 0.9135], ["Ge", 0.7698, 0.2857, 0.9402], ["O", 0.4744, 0.029, 0.6296], ["Ge", 0.5031, 0.3493, 0.6452], ["O", 0.3087, 0.6706, 0.6268], ["O", 0.1795, 0.3733, 0.6322], ["O", 0.65, 0.8071, 0.9631], ["O", 0.3687, 0.5094, 0.916], ["O", 0.6259, 0.6641, 0.9099], ["Ta", 0.4864, 0.3241, 0.7064], ["O", 0.1103, 0.3912, 0.898], ["O", 0.1856, 0.687, 0.7234], ["O", 0.3382, 0.679, 0.9595], ["Ta", 0.4953, 0.5285, 0.882], ["O", 0.0684, 0.8537, 0.8572], ["O", 0.4452, 0.8945, 0.7226], ["Ta", 0.0934, 0.3805, 0.7892], ["O", 0.0507, 0.5213, 0.8018], ["O", 0.9829, 0.8244, 0.7785], ["Ge", 0.113, 0.7486, 0.699], ["O", 0.3398, 0.2102, 0.964], ["O", 0.3803, 0.3461, 0.6726], ["Ge", 0.5251, 0.0592, 0.7424], ["O", 0.6882, 0.0652, 0.7394], ["O", 0.4775, 0.5115, 0.9619], ["O", 0.6852, 0.073, 0.8292], ["O", 0.1996, 0.0662, 0.6727], ["O", 0.2991, 0.5003, 0.7241], ["O", 0.9645, 0.2323, 0.8114], ["Ta", 0.3373, 0.6664, 0.7076], ["O", 0.6504, 0.3278, 0.6277], ["O", 0.4834, 0.1882, 0.6693], ["O", 0.46, 0.0504, 0.776]]}, "structure_after_r2scan": {"lattice_angstrom": [[9.567, 5.524, 0.0], [-9.567, 5.524, 0.0], [0.0, 0.0, 47.497]], "sites_fractional": [["Ga", 0.9988, 0.5, 0.5905], ["Ga", 0.1646, 0.8362, 0.5887], ["Ga", 0.003, 0.0074, 0.5939], ["Ga", 0.1681, 0.3347, 0.591], ["Ga", 0.3321, 0.6677, 0.5891], ["Ga", 0.3337, 0.1682, 0.5886], ["Ga", 0.5016, 0.4991, 0.5902], ["Ga", 0.6675, 0.8312, 0.5924], ["Ga", 0.4968, 0.0008, 0.5903], ["Ga", 0.6646, 0.3312, 0.588], ["Ga", 0.8311, 0.6621, 0.5921], ["Ga", 0.827, 0.1609, 0.5906], ["N", 0.1629, 0.6677, 0.5766], ["N", 0.333, 0.0015, 0.5758], ["N", 0.167, 0.1694, 0.5771], ["N", 0.3339, 0.5, 0.577], ["N", 0.502, 0.8352, 0.5783], ["N", 0.4999, 0.3328, 0.5756], ["N", 0.6682, 0.6666, 0.5775], ["N", 0.8341, 0.998, 0.5783], ["N", 0.6636, 0.1644, 0.576], ["N", 0.8336, 0.4977, 0.5767], ["N", 0.9946, 0.8355, 0.5788], ["N", 0.9981, 0.3306, 0.5784], ["Ga", 0.1658, 0.6668, 0.5357], ["Ga", 0.3339, 0.0005, 0.5354], ["Ga", 0.166, 0.1668, 0.5362], ["Ga", 0.3335, 0.4995, 0.5361], ["Ga", 0.5012, 0.8342, 0.5365], ["Ga", 0.4999, 0.3335, 0.5353], ["Ga", 0.6673, 0.667, 0.5366], ["Ga", 0.8338, 0.9992, 0.5369], ["Ga", 0.6662, 0.1662, 0.5356], ["Ga", 0.8338, 0.5003, 0.5358], ["Ga", 0.9982, 0.834, 0.537], ["Ga", 0.9997, 0.3327, 0.5366], ["N", 0.0, 0.5, 0.5226], ["N", 0.1667, 0.8333, 0.5226], ["N", 0.0, 0.0, 0.5226], ["N", 0.1667, 0.3333, 0.5226], ["N", 0.3333, 0.6667, 0.5226], ["N", 0.3333, 0.1667, 0.5226], ["N", 0.5, 0.5, 0.5226], ["N", 0.6667, 0.8333, 0.5226], ["N", 0.5, 0.0, 0.5226], ["N", 0.6667, 0.3333, 0.5226], ["N", 0.8333, 0.6667, 0.5226], ["N", 0.8333, 0.1667, 0.5226], ["Ga", 0.0, 0.5, 0.4814], ["Ga", 0.1667, 0.8333, 0.4814], ["Ga", 0.0, 0.0, 0.4814], ["Ga", 0.1667, 0.3333, 0.4814], ["Ga", 0.3333, 0.6667, 0.4814], ["Ga", 0.3333, 0.1667, 0.4814], ["Ga", 0.5, 0.5, 0.4814], ["Ga", 0.6667, 0.8333, 0.4814], ["Ga", 0.5, 0.0, 0.4814], ["Ga", 0.6667, 0.3333, 0.4814], ["Ga", 0.8333, 0.6667, 0.4814], ["Ga", 0.8333, 0.1667, 0.4814], ["N", 0.1667, 0.6667, 0.4679], ["N", 0.3333, 1.0, 0.4679], ["N", 0.1667, 0.1667, 0.4679], ["N", 0.3333, 0.5, 0.4679], ["N", 0.5, 0.8333, 0.4679], ["N", 0.5, 0.3333, 0.4679], ["N", 0.6667, 0.6667, 0.4679], ["N", 0.8333, 1.0, 0.4679], ["N", 0.6667, 0.1667, 0.4679], ["N", 0.8333, 0.5, 0.4679], ["N", 0.0, 0.8333, 0.4679], ["N", 1.0, 0.3333, 0.4679], ["Ga", 0.1667, 0.6667, 0.4267], ["Ga", 0.3333, 1.0, 0.4267], ["Ga", 0.1667, 0.1667, 0.4267], ["Ga", 0.3333, 0.5, 0.4267], ["Ga", 0.5, 0.8333, 0.4267], ["Ga", 0.5, 0.3333, 0.4267], ["Ga", 0.6667, 0.6667, 0.4267], ["Ga", 0.8333, 1.0, 0.4267], ["Ga", 0.6667, 0.1667, 0.4267], ["Ga", 0.8333, 0.5, 0.4267], ["Ga", 0.0, 0.8333, 0.4267], ["Ga", 1.0, 0.3333, 0.4267], ["N", 0.0, 0.5, 0.4132], ["N", 0.1667, 0.8333, 0.4132], ["N", 0.0, 0.0, 0.4132], ["N", 0.1667, 0.3333, 0.4132], ["N", 0.3333, 0.6667, 0.4132], ["N", 0.3333, 0.1667, 0.4132], ["N", 0.5, 0.5, 0.4132], ["N", 0.6667, 0.8333, 0.4132], ["N", 0.5, 0.0, 0.4132], ["N", 0.6667, 0.3333, 0.4132], ["N", 0.8333, 0.6667, 0.4132], ["N", 0.8333, 0.1667, 0.4132], ["Ga", 0.0, 0.5, 0.372], ["Ga", 0.1667, 0.8333, 0.372], ["Ga", 0.0, 0.0, 0.372], ["Ga", 0.1667, 0.3333, 0.372], ["Ga", 0.3333, 0.6667, 0.372], ["Ga", 0.3333, 0.1667, 0.372], ["Ga", 0.5, 0.5, 0.372], ["Ga", 0.6667, 0.8333, 0.372], ["Ga", 0.5, 0.0, 0.372], ["Ga", 0.6667, 0.3333, 0.372], ["Ga", 0.8333, 0.6667, 0.372], ["Ga", 0.8333, 0.1667, 0.372], ["N", 0.1667, 0.6667, 0.3585], ["N", 0.3333, 1.0, 0.3585], ["N", 0.1667, 0.1667, 0.3585], ["N", 0.3333, 0.5, 0.3585], ["N", 0.5, 0.8333, 0.3585], ["N", 0.5, 0.3333, 0.3585], ["N", 0.6667, 0.6667, 0.3585], ["N", 0.8333, 1.0, 0.3585], ["N", 0.6667, 0.1667, 0.3585], ["N", 0.8333, 0.5, 0.3585], ["N", 0.0, 0.8333, 0.3585], ["N", 1.0, 0.3333, 0.3585], ["H", 0.3333, 1.0, 0.337], ["H", 0.1667, 0.1667, 0.337], ["H", 0.3333, 0.5, 0.337], ["H", 0.5, 0.8333, 0.337], ["H", 0.6667, 0.6667, 0.337], ["H", 0.6667, 0.1667, 0.337], ["H", 0.8333, 0.5, 0.337], ["H", 0.0, 0.8333, 0.337], ["H", 1.0, 0.3333, 0.337], ["Ga", 0.0023, 0.5021, 0.0026], ["Ga", 0.1704, 0.8341, 0.0017], ["Ga", 0.0028, 0.9978, 0.9984], ["Ga", 0.1638, 0.3369, 0.9987], ["Ga", 0.3323, 0.6663, 0.9994], ["Ga", 0.334, 0.1695, 0.002], ["Ga", 0.5007, 0.5014, 0.0007], ["Ga", 0.6681, 0.8323, 0.0009], ["Ga", 0.5005, 0.9988, 0.002], ["Ga", 0.668, 0.3332, 0.9994], ["Ga", 0.8378, 0.6668, 0.9998], ["Ga", 0.8302, 0.1672, 0.9979], ["N", 0.1712, 0.67, 0.0148], ["N", 0.3346, 0.0031, 0.0141], ["N", 0.1644, 0.1696, 0.0128], ["N", 0.3315, 0.5, 0.0133], ["N", 0.5003, 0.8311, 0.014], ["N", 0.5035, 0.3363, 0.0137], ["N", 0.67, 0.6655, 0.0135], ["N", 0.836, 0.0019, 0.0117], ["N", 0.6659, 0.1659, 0.0136], ["N", 0.8338, 0.4992, 0.0138], ["N", 0.0035, 0.8341, 0.0143], ["N", 0.9975, 0.33, 0.0134], ["Ga", 0.168, 0.6675, 0.0553], ["Ga", 0.3334, 0.0004, 0.0551], ["Ga", 0.1654, 0.1672, 0.0541], ["Ga", 0.3325, 0.4999, 0.0544], ["Ga", 0.4997, 0.8324, 0.0548], ["Ga", 0.5013, 0.3343, 0.0547], ["Ga", 0.6674, 0.6663, 0.0545], ["Ga", 0.8343, 0.001, 0.0536], ["Ga", 0.6673, 0.1671, 0.0545], ["Ga", 0.833, 0.5001, 0.0546], ["Ga", 0.0002, 0.8335, 0.0548], ["Ga", 0.9997, 0.3319, 0.0544], ["N", 0.0, 0.5, 0.0682], ["N", 0.1667, 0.8333, 0.0682], ["N", 0.0, 0.0, 0.0682], ["N", 0.1667, 0.3333, 0.0682], ["N", 0.3333, 0.6667, 0.0682], ["N", 0.3333, 0.1667, 0.0682], ["N", 0.5, 0.5, 0.0682], ["N", 0.6667, 0.8333, 0.0682], ["N", 0.5, 0.0, 0.0682], ["N", 0.6667, 0.3333, 0.0682], ["N", 0.8333, 0.6667, 0.0682], ["N", 0.8333, 0.1667, 0.0682], ["Ga", 0.0, 0.5, 0.1094], ["Ga", 0.1667, 0.8333, 0.1094], ["Ga", 0.0, 0.0, 0.1094], ["Ga", 0.1667, 0.3333, 0.1094], ["Ga", 0.3333, 0.6667, 0.1094], ["Ga", 0.3333, 0.1667, 0.1094], ["Ga", 0.5, 0.5, 0.1094], ["Ga", 0.6667, 0.8333, 0.1094], ["Ga", 0.5, 0.0, 0.1094], ["Ga", 0.6667, 0.3333, 0.1094], ["Ga", 0.8333, 0.6667, 0.1094], ["Ga", 0.8333, 0.1667, 0.1094], ["N", 0.1667, 0.6667, 0.1228], ["N", 0.3333, 1.0, 0.1228], ["N", 0.1667, 0.1667, 0.1228], ["N", 0.3333, 0.5, 0.1228], ["N", 0.5, 0.8333, 0.1228], ["N", 0.5, 0.3333, 0.1228], ["N", 0.6667, 0.6667, 0.1228], ["N", 0.8333, 1.0, 0.1228], ["N", 0.6667, 0.1667, 0.1228], ["N", 0.8333, 0.5, 0.1228], ["N", 0.0, 0.8333, 0.1228], ["N", 1.0, 0.3333, 0.1228], ["Ga", 0.1667, 0.6667, 0.164], ["Ga", 0.3333, 1.0, 0.164], ["Ga", 0.1667, 0.1667, 0.164], ["Ga", 0.3333, 0.5, 0.164], ["Ga", 0.5, 0.8333, 0.164], ["Ga", 0.5, 0.3333, 0.164], ["Ga", 0.6667, 0.6667, 0.164], ["Ga", 0.8333, 1.0, 0.164], ["Ga", 0.6667, 0.1667, 0.164], ["Ga", 0.8333, 0.5, 0.164], ["Ga", 0.0, 0.8333, 0.164], ["Ga", 1.0, 0.3333, 0.164], ["N", 0.0, 0.5, 0.1775], ["N", 0.1667, 0.8333, 0.1775], ["N", 0.0, 0.0, 0.1775], ["N", 0.1667, 0.3333, 0.1775], ["N", 0.3333, 0.6667, 0.1775], ["N", 0.3333, 0.1667, 0.1775], ["N", 0.5, 0.5, 0.1775], ["N", 0.6667, 0.8333, 0.1775], ["N", 0.5, 0.0, 0.1775], ["N", 0.6667, 0.3333, 0.1775], ["N", 0.8333, 0.6667, 0.1775], ["N", 0.8333, 0.1667, 0.1775], ["Ga", 0.0, 0.5, 0.2187], ["Ga", 0.1667, 0.8333, 0.2187], ["Ga", 0.0, 0.0, 0.2187], ["Ga", 0.1667, 0.3333, 0.2187], ["Ga", 0.3333, 0.6667, 0.2187], ["Ga", 0.3333, 0.1667, 0.2187], ["Ga", 0.5, 0.5, 0.2187], ["Ga", 0.6667, 0.8333, 0.2187], ["Ga", 0.5, 0.0, 0.2187], ["Ga", 0.6667, 0.3333, 0.2187], ["Ga", 0.8333, 0.6667, 0.2187], ["Ga", 0.8333, 0.1667, 0.2187], ["N", 0.1667, 0.6667, 0.2322], ["N", 0.3333, 1.0, 0.2322], ["N", 0.1667, 0.1667, 0.2322], ["N", 0.3333, 0.5, 0.2322], ["N", 0.5, 0.8333, 0.2322], ["N", 0.5, 0.3333, 0.2322], ["N", 0.6667, 0.6667, 0.2322], ["N", 0.8333, 1.0, 0.2322], ["N", 0.6667, 0.1667, 0.2322], ["N", 0.8333, 0.5, 0.2322], ["N", 0.0, 0.8333, 0.2322], ["N", 1.0, 0.3333, 0.2322], ["H", 0.3333, 1.0, 0.2537], ["H", 0.1667, 0.1667, 0.2537], ["H", 0.3333, 0.5, 0.2537], ["H", 0.5, 0.8333, 0.2537], ["H", 0.6667, 0.6667, 0.2537], ["H", 0.6667, 0.1667, 0.2537], ["H", 0.8333, 0.5, 0.2537], ["H", 0.0, 0.8333, 0.2537], ["H", 1.0, 0.3333, 0.2537], ["O", 0.1967, 0.54, 0.6787], ["Ta", 0.8292, 0.4892, 0.6567], ["O", 0.4705, 0.967, 0.9639], ["O", 0.4962, 0.1829, 0.8676], ["O", 0.2562, 0.4931, 0.8071], ["O", 0.7353, 0.8873, 0.852], ["O", 0.4213, 0.7793, 0.8188], ["O", 0.6151, 0.0278, 0.6823], ["O", 0.183, 0.8866, 0.6258], ["O", 0.5813, 0.475, 0.7258], ["O", 0.5323, 0.1848, 0.7265], ["O", 0.1779, 0.8309, 0.9615], ["O", 0.9407, 0.9659, 0.8198], ["Ta", 0.5143, 0.6779, 0.938], ["O", 0.0352, 0.8053, 0.9125], ["Ta", 0.0684, 0.711, 0.8822], ["O", 0.7478, 0.9046, 0.6905], ["O", 0.6696, 0.6494, 0.6807], ["Ta", 0.1726, 0.1967, 0.6579], ["O", 0.6834, 0.8169, 0.6304], ["O", 0.1758, 0.3602, 0.9577], ["O", 0.3171, 0.3665, 0.8668], ["O", 0.8561, 0.6459, 0.8239], ["O", 0.6718, 0.3317, 0.9609], ["Ta", 0.6573, 0.1493, 0.6534], ["Ta", 0.9999, 0.892, 0.7422], ["Ta", 0.3092, 0.9897, 0.6531], ["O", 0.3605, 0.0066, 0.9154], ["O", 0.6481, 0.4234, 0.674], ["O", 0.0241, 0.0701, 0.7378], ["O", 0.1035, 0.2326, 0.6899], ["Ge", 0.479, 0.1796, 0.9039], ["Ge", 0.6554, 0.6541, 0.7176], ["O", 0.2583, 0.8361, 0.6772], ["Ge", 0.2673, 0.9216, 0.7798], ["O", 0.0321, 0.3379, 0.7493], ["O", 0.2022, 0.287, 0.7721], ["Ta", 0.3499, 0.8535, 0.9371], ["O", 0.8028, 0.7606, 0.737], ["Ge", 0.1734, 0.5152, 0.6431], ["O", 0.8103, 0.312, 0.6681], ["Ta", 0.6586, 0.1628, 0.8583], ["O", 0.0226, 0.9751, 0.9606], ["Ge", 0.7749, 0.5109, 0.8478], ["O", 0.04, 0.1407, 0.8621], ["O", 0.316, 0.2441, 0.7245], ["O", 0.8152, 0.1759, 0.9594], ["Ta", 0.0015, 0.8417, 0.8182], ["O", 0.4738, 0.8081, 0.9182], ["Ta", 0.8738, 0.0772, 0.8413], ["O", 0.9662, 0.5963, 0.6824], ["Ta", 0.219, 0.6389, 0.8153], ["O", 0.6512, 0.2045, 0.9095], ["O", 0.199, 0.9506, 0.7495], ["Ta", 0.5467, 0.8438, 0.8488], ["O", 0.8928, 0.5608, 0.8768], ["O", 0.5427, 0.723, 0.7261], ["O", 0.0339, 0.8275, 0.708], ["O", 0.1782, 0.6679, 0.9139], ["Ge", 0.6398, 0.7748, 0.6646], ["O", 0.7425, 0.3435, 0.8402], ["O", 0.1679, 0.6634, 0.8524], ["O", 0.3429, 0.1888, 0.628], ["Ta", 0.3222, 0.3248, 0.9401], ["Ge", 0.0164, 0.8239, 0.9483], ["O", 0.5209, 0.9611, 0.8718], ["Ge", 0.1565, 0.2708, 0.8843], ["O", 0.0074, 0.4922, 0.6307], ["O", 0.0516, 0.5139, 0.9662], ["O", 0.0409, 0.0774, 0.6309], ["O", 0.2011, 0.951, 0.8108], ["Ta", 0.1564, 0.2745, 0.7335], ["O", 0.2183, 0.7455, 0.7842], ["O", 0.4693, 0.3312, 0.9127], ["O", 0.4681, 0.7318, 0.6757], ["O", 0.5188, 0.4843, 0.6277], ["Ta", 0.1086, 0.482, 0.932], ["O", 0.839, 0.6142, 0.6291], ["O", 0.622, 0.5023, 0.86], ["O", 0.8738, 0.6759, 0.962], ["O", 0.7641, 0.1215, 0.627], ["O", 0.4743, 0.6605, 0.8645], ["Ge", 0.6242, 0.9206, 0.7111], ["O", 0.9168, 0.4034, 0.9225], ["O", 0.8239, 0.171, 0.8712], ["O", 0.1897, 0.1974, 0.9138], ["Ge", 0.7649, 0.2778, 0.94], ["O", 0.4767, 0.0192, 0.6294], ["Ge", 0.5045, 0.3399, 0.6455], ["O", 0.3065, 0.6585, 0.6268], ["O", 0.1785, 0.3602, 0.6318], ["O", 0.6451, 0.7987, 0.963], ["O", 0.3601, 0.5002, 0.9161], ["O", 0.618, 0.6484, 0.91], ["Ta", 0.4831, 0.3023, 0.7065], ["O", 0.101, 0.3793, 0.8979], ["O", 0.1854, 0.67, 0.723], ["O", 0.3355, 0.6722, 0.9595], ["Ta", 0.4871, 0.5153, 0.882], ["O", 0.0634, 0.8363, 0.8573], ["O", 0.4419, 0.8766, 0.7216], ["Ta", 0.0799, 0.3548, 0.7881], ["O", 0.0369, 0.4941, 0.8007], ["O", 0.9738, 0.8116, 0.7787], ["Ge", 0.1128, 0.7329, 0.6989], ["O", 0.3336, 0.2022, 0.9641], ["O", 0.3798, 0.331, 0.6728], ["Ge", 0.5202, 0.0363, 0.7427], ["O", 0.6829, 0.0416, 0.7398], ["O", 0.4725, 0.5031, 0.9619], ["O", 0.6722, 0.0548, 0.8283], ["O", 0.2004, 0.0519, 0.6726], ["O", 0.2927, 0.4798, 0.7239], ["O", 0.9485, 0.207, 0.8103], ["Ta", 0.3364, 0.6482, 0.7073], ["O", 0.6501, 0.3176, 0.6276], ["O", 0.484, 0.1724, 0.6698], ["O", 0.4503, 0.0198, 0.7761]]}, "definitions": "The barrier for holes is the channel's valence edge less the insulator's, and that for electrons is the insulator's conduction edge less the channel's. By our own rule, the glass's valence edge passes over one filled level for every 20 anions, which in oxides usually puts it 0.2 to 0.7 eV under the highest, and with nitrogen can put it further. Its conduction edge passes over up to as many empty levels that are spread over fewer than ten atoms.", "run_times": ["r²SCAN and HSE06 on the channel's crystal (4 atoms): 11 s on 16 vCPUs (Intel Xeon).", "melt, quench and vibrations of the glass with PET-MAD, 6 runs (99 atoms): 1,919 to 2,270 s each on 4 vCPUs (AMD EPYC).", "r²SCAN relaxation of the glass in the DFT code, 6 runs (99 atoms): 188 to 647 s each on 16 vCPUs (AMD EPYC, Intel Xeon).", "levels of the glass in the DFT code, once with HSE06 and twice with dielectric-dependent PBE0, 6 runs (99 atoms): 262 to 554 s each on 16 vCPUs (AMD EPYC, Intel Xeon).", "melt and quench of the insulator on the channel with PET-MAD, 10 runs (286 atoms): 728 to 1,750 s each on 16 vCPUs (AMD EPYC, Intel Xeon).", "r²SCAN relaxation of the stack in the DFT code, 10 runs (376 atoms): 427 to 840 s each on 16 vCPUs (AMD EPYC, Intel Xeon)."]}